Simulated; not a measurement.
{"formula": "VMo2NiP4", "space_group": "P-3m1", "property": "altermagnetism and spin splitting", "method": {"name": "r²SCAN", "program": "dft", "known_error": "Its classing of a given order agreed with a second analysis for all 137 antiferromagnets in our tests, so it is as sure as the calculated order and structure."}, "notes": ["The remaining notes are on the crystal's structure and ground state.", "r²SCAN can give a metal moments that are too large, or that the real one lacks, and can choose the wrong order."], "values": {"is_altermagnet": false, "largest_spin_moment_within_a_sphere_μB": 0.89}, "structure": {"cell": {"a": 3.274, "c": 11.849}, "sites": [["V", "1a", 0, 0, 0], ["Mo", "2c", 0, 0, 0.2618], ["Ni", "1b", 0, 0, 0.5], ["P", "2d", "1/3", "2/3", 0.1275], ["P", "2d", "1/3", "2/3", 0.3919]], "relaxed_in": "r²SCAN", "starting_structure": "a calculated one from the Open Quantum Materials Database"}, "ground_state": {"method": "r²SCAN", "program": "dft", "energy_above_hull_meV_per_atom": 4, "magnetic_order": "antiferromagnetic"}, "notes_on_the_results": {"notes": ["In the calculated order, spins are opposed in 2/3 of the V–V pairs at 3.27 Å. The real crystal's pattern can be another.", "It isn't an altermagnet, since a translation takes one spin's atoms to the other's, which makes the two spins' bands the same at every k-point. None of the orders that were searched is one."]}}